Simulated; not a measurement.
{"formula": "Ta4FeGa", "space_group": "P4/mcc", "property": "magnetic moments under pressure", "method": {"name": "r²SCAN, from cells of slightly less and more volume with the shape and atoms relaxed, at 0 K", "program": "dft", "known_error": "In our tests of r²SCAN on three strongly magnetic metals, the net moment's fall with pressure was within 12% of the measured one in two of them, but three times too small in YFe₂, and in 29 crystals whose d ln m/d ln V was 1 or more, another meta-GGA found no magnetic order in half, and typically differed by a factor of two in the rest."}, "notes": ["The values leave out spin–orbit coupling.", "The remaining notes are on the crystal's structure and ground state.", "r²SCAN puts the magnetic metals Cr, Fe and Co too low in energy beside many of their compounds, so one that has been made can seem unstable, most of all where that element is among its competing phases.", "r²SCAN can give a metal moments that are too large, or that the real one lacks, and can choose the wrong order."], "values": {"log_moment_slope_with_log_volume": 2.45, "hydrostatic_bulk_modulus_GPa": 202}, "structure": {"cell": {"a": 6.273, "c": 4.993}, "sites": [["Ta", "8m", 0.1476, 0.3316, 0], ["Fe", "2a", 0, 0, 0.25], ["Ga", "2c", 0.5, 0.5, 0.25]], "relaxed_in": "r²SCAN", "starting_structure": "a calculated one, made by putting other elements into a structure from the Materials Project or the Crystallography Open Database and relaxing it with the learned potential PET-OMat"}, "ground_state": {"method": "r²SCAN", "program": "dft", "energy_above_hull_meV_per_atom": 25, "magnetic_order": "antiferromagnetic"}, "notes_on_the_results": {"notes": ["With 2% less and more volume (steps of 0.02 in ln V), and the shape and atoms relaxed, in the same magnetic order, the pressure changes by +4.19 and −3.88 GPa, which is a bulk modulus of 202 GPa. Each 1% of volume changes a by 0.34% and c by 0.31%.", "The integral of the spin density's size, which is 0.37 μB per atom, changes by −5.05% when squeezed and by +4.75% when stretched, so d ln m/d ln V is 2.45."]}, "run_times": {"this_property": ["r²SCAN relaxation in a fixed cell, 5 runs (24 atoms, 250 k-points, spin-polarised): from 47 s to 83 s (both of those: 3 steps) on 16 vCPUs (AMD EPYC), summing to 5.3 min."]}}